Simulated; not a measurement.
{"formula": "Na2Cu4S3", "space_group": "C2/m", "property": "point defect", "of": {"defect": "P on S's site", "site": ["S", "4i", 0.0282, 0, 0.7722]}, "method": {"name": "r²SCAN supercell at one k-point, searched from several starting structures in PBEsol, corrected for its size, and set against HSE06's band edges", "program": "VASP 6.6.1, with our DFT code for the band edges and the permittivity, and pydefect 0.10.1 for the correction", "known_error": "Twenty-four acceptors' levels were 0.26 eV from measured ones on average, and mostly too deep; formation energies were 0.5 eV off for Schottky and Frenkel pairs, nearly all in halides, and a like calculation of neutral oxygen vacancies was 0.8 eV off."}, "notes": ["The remaining notes are on the crystal's structure and ground state.", "r²SCAN puts Cu's and Ag's filled d levels too high, so such a compound's gap is typically 0.6 to 1.1 eV too narrow, and can close."], "caution": "Some of these results are doubtful; see the notes after them.", "values": {"host_band_gap_eV": 0.78, "stable_charges": [0, -1], "transition_levels": [{"charges": "0/-1", "above_valence_band_eV": 0.2, "below_conduction_band_eV": 0.58, "kind": "probably a shallow acceptor"}], "formation_energy_with_fermi_level_at_valence_band_top_eV": {"0": 0.62, "-1": 0.82}, "formation_energy_with_fermi_level_in_mid_gap_eV": 0.43, "growth_for_these_energies": {"favours_the_defect": "most", "chemical_potentials_from_elements_at_0_K_eV": {"P": -0.37, "S": -0.75}, "in_equilibrium_with": ["the phases into which the crystal would decompose, in its place", "elemental Cu", "solid NaCu₅S₃ from our own calculations", "solid Na₃Cu₄S₄ from the Materials Project", "solid Cu₂P from Alexandria"]}, "unpaired_electrons": {"0": 1, "-1": 0}}, "structure": {"cell": {"a": 15.959, "b": 3.798, "c": 10.198, "beta": 107.92}, "sites": [["Na", "4i", 0.1688, 0, 0.3423], ["Na", "4i", 0.3122, 0, 0.1573], ["Cu", "4i", 0.0896, 0, 0.0079], ["Cu", "4i", 0.0863, 0, 0.5869], ["Cu", "4i", 0.475, 0, 0.8676], ["Cu", "4i", 0.4843, 0, 0.6178], ["S", "4i", 0.0282, 0, 0.7722], ["S", "4i", 0.3355, 0, 0.8859], ["S", "4i", 0.3509, 0, 0.4554]], "relaxed_in": "r²SCAN", "starting_structure": "a measured one from the Crystallography Open Database"}, "ground_state": {"method": "r²SCAN", "program": "our DFT code", "energy_above_hull_meV_per_atom": 19, "magnetic_order": "none"}, "notes_on_the_results": {"notes": ["Charges from +1 to −1 were calculated, in a supercell of 54 atoms whose images lie 9.8 Å apart. There, at one mean-value k-point, away from Γ, VASP relaxed ten defect structures with PBEsol, and then, with r²SCAN, the best at each charge that the defect held. A relaxation stops, often at its first step in the second functional, once it is predicted to gain under 4 meV more in the first or 8 meV in the second, and that gain is counted. One that runs out of steps may have up to 50 meV left. The size correction (after Kumagai and Oba) uses a static permittivity of 10.3 to 16.0 by axis, from our DFT code's perturbation theory with r²SCAN. That functional gives this crystal a direct gap of only 0.13 eV, so the permittivity is a rough one, from a coarse k-mesh that avoids the points of high symmetry. Of three sites it is on the one that is lowest at a charge of −1, by 0.74 and 0.78 eV in PBEsol. Its other charges were started only there, and on another site its levels may differ.", "Aligned by the mean electrostatic potential, HSE06's valence-band top lies 0.61 eV below r²SCAN's, and its conduction-band bottom 0.03 eV above r²SCAN's, whose gap is 0.14 eV with the supercell's settings. Unless it is said below, a deep level stays put while those edges move, so its depth changes by that edge's shift.", "At a charge of 0 the hole has a wide orbital made of the band's own states, so that hole's energy is counted from the valence-band top, and moves with it from r²SCAN to HSE06.", "At a charge of −1, it has 6 Cu at 2.25 to 2.32 Å and 3 Na at 2.99 to 3.05 Å, where S had 6 Cu at 2.30 to 2.43 Å and 3 Na at 3.00 to 3.08 Å. At a charge of 0, with one unpaired electron, it has 6 Cu at 2.25 to 2.35 Å and 3 Na at 3.01 to 3.07 Å, where S had 6 Cu at 2.30 to 2.43 Å and 3 Na at 3.00 to 3.08 Å.", "These energies put the crystal 19 meV per atom above its competing phases of other formulas, which is within the functional's error, so it is taken as level with them, which narrows the chemical potentials' range or fixes them.", "The following capture's numbers are only for information, and aren't settled, since a carrier has a wide orbital, which so small a cell confines. At a charge of 0 the defect can capture an electron from the conduction-band bottom, which frees 0.58 eV. The atoms then move, by 1.0 amu^½ Å in mass-weighted distance, and give 0.13 eV to phonons, so the emission peaks at 0.45 eV. Of that relaxation, 0.09 eV is the correction for the cell's size, mostly for the ions' polarisation beyond it. The motion and its forces are only those within the cell. They relax too little within the cell for the phonons' energy to be told from noise, but by a classical estimate the band is 0.19 eV wide at half its height at 300 K. As it came, that energy is 26 meV, for a Huang–Rhys factor of 5.1, which is only for information. The two states' parabolas cross 0.38 eV up, which is the classical barrier to capture without light. Any error in HSE06's gap passes into these energies.", "Not every starting structure settled in the search for a distortion that traps a hole at a charge of −1, so a lower state at a charge of 0 may have been missed.", "The level (0/−1) is probably shallow, since nearly all of its depth is the correction for the cell's size. Only the nearest neighbours are listed, so longer bonds may be left out."]}, "run_times": {"this_property": ["Our DFT code, r²SCAN single point (18 atoms, 36 k-points): 15 s on 4 vCPUs (AMD EPYC).", "Our DFT code, HSE06 single point, 2 runs (18 atoms, 60 k-points): 3.0 to 3.8 min each on 16 vCPUs (AMD EPYC).", "Our DFT code, HSE06 single point with band energies (18 atoms, 60 k-points, bands at 5 k-points): 6.9 min on 16 vCPUs (AMD EPYC).", "Our DFT code, r²SCAN single point with band energies (18 atoms, 60 k-points, bands at 4 k-points): 18 s on 4 vCPUs (AMD EPYC).", "Our DFT code, r²SCAN DFPT permittivity and Born charges with their ground state (18 atoms, 36 k-points): 5.8 min on 16 vCPUs (AMD EPYC).", "Our DFT code, r²SCAN DFPT Γ-point phonons with their ground state (18 atoms, 36 k-points): 30 min on 16 vCPUs (AMD EPYC).", "pydefect, finite-size charge corrections, 11 runs: 2 to 3 s each on 4 vCPUs, summing to 24 s.", "Its runs, timed or not, include those on the perfect crystal, and any on an element, but not those behind its hull of competing phases."]}}